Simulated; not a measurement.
{"formula": "TbRuSi", "space_group": "Pnma", "property": "Bader charges", "method": {"name": "r²SCAN, with Bader's analysis of the density", "program": "our DFT code", "known_error": "In our tests on ten compounds of lanthanides with 4f in the core, our DFT code's charge on the lanthanide was 0.03 to 0.08 e higher than VASP's, and no other element's differed by more."}, "notes": ["A Bader charge is not an oxidation state: in a salt it's usually smaller, and in an alloy it also counts how the atoms share the space.", "Our own script averages the atoms' charges, and gives any maximum of the density on a bond between two like atoms of a non-metal or metalloid to those atoms.", "Electrons between the atoms, as in an electride, count as an atom's unless the density has a maximum there.", "The remaining notes are on the crystal's structure and ground state.", "A real form can lie above another if it is made at high pressure or temperature. DFT can also misrank two forms, as r²SCAN puts rutile above anatase, and hcp Co above bcc.", "Tb is calculated as trivalent, with its 4f electrons held in the core, so their moment and levels are left out. Its PAW file is pslibrary's, regenerated with an added f projector that was set by agreement with VASP."], "caution": "The crystal's structure or ground state is in some doubt; see the notes after the results.", "structure": {"cell": {"a": 7.021, "b": 4.362, "c": 7}, "sites": [["Tb", "4c", 0.0181, 0.25, 0.1856], ["Ru", "4c", 0.3491, 0.25, 0.932], ["Si", "4c", 0.1929, 0.25, 0.6068]], "relaxed_in": "r²SCAN", "starting_structure": "a calculated one from the Materials Project"}, "values": {"mean_charges_e": {"Tb": 1.47, "Ru": -1.19, "Si": -0.28}, "mean_basin_volumes_Å3": {"Tb": 16.2, "Ru": 20.8, "Si": 16.6}}, "ground_state": {"method": "r²SCAN", "program": "our DFT code", "energy_above_hull_meV_per_atom": 17, "magnetic_order_without_4f_moments": "none"}, "notes_on_the_results": {"notes": ["The remaining notes are on the crystal's structure and ground state.", "The crystal lies 17 meV per atom above another structure of this formula, one built by analogy with a form of GdRuSi, in space group P4/nmm."]}, "run_times": {"this_property": ["Our DFT code, r²SCAN single point with Bader charges (12 atoms, 400 k-points): 46 s on 4 vCPUs (AMD EPYC)."]}}